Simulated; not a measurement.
{"formula": "Tl2BiP2S7", "space_group": "C2/c", "property": "relaxed structure and ground state", "method": {"name": "revPBE+D3", "program": "dft", "in_general": "The crystal is relaxed with density functional theory in a plane-wave PAW code, using revPBE+D3, with spin. That is revPBE, a GGA functional, with the D3(BJ) correction for dispersion forces. DFT starts from a learned potential's guess (PET-MAD or PET-OMat) where that lies near the starting structure, and from the starting structure too where the guess goes far. A few collinear magnetic orders are tried wherever a moment survives, and the relaxation keeps the starting symmetry unless such an order lowers it. All this is at 0 K, for perfectly ordered crystals, without zero-point energy, spin–orbit coupling or a Hubbard U.", "caveats": ["Spin–orbit coupling, which is left out, may narrow this gap. In our tests on 266 insulators with bismuth, pooled over methods from PBE and r²SCAN to hybrids and G₀W₀, it took 0.45 eV off the gap in the median, and up to 1.7."]}, "caution": "Some of these results are doubtful; see the notes after them.", "structure": {"cell": {"a": 22.676, "b": 6.704, "c": 19.449, "beta": 123.48}, "sites": [["Tl", "8f", 0.017, 0.0204, 0.3838], ["Tl", "8f", 0.2045, 0.4868, 0.5339], ["Bi", "8f", 0.1547, 0.4604, 0.7338], ["P", "8f", 0.0514, 0.4806, 0.8099], ["P", "8f", 0.1587, 0.0032, 0.1339], ["S", "8f", 0.0267, 0.4818, 0.8942], ["S", "8f", 0.1011, 0.2265, 0.8083], ["S", "8f", 0.0926, 0.2358, 0.5807], ["S", "8f", 0.1034, 0.2737, 0.3063], ["S", "8f", 0.0987, 0.2548, 0.098], ["S", "8f", 0.2179, 0.0459, 0.7602], ["S", "8f", 0.2302, 0.0156, 0.0999]], "relaxed_in": "revPBE+D3", "starting_structure": "a measured one from the Crystallography Open Database", "before_relaxation": {"space_group": "C2/c", "cell": {"a": 22.964, "b": 6.694, "c": 18.472, "beta": 121.2}, "sites": [["Tl", "8f", 0.011, 0.0234, 0.3864], ["Tl", "8f", 0.1819, 0.4988, 0.5269], ["Bi", "8f", 0.1605, 0.4558, 0.7454], ["P", "8f", 0.0488, 0.4824, 0.8112], ["P", "8f", 0.1624, 0.0021, 0.1348], ["S", "8f", 0.0242, 0.4837, 0.8996], ["S", "8f", 0.0985, 0.2295, 0.8104], ["S", "8f", 0.0986, 0.2356, 0.5827], ["S", "8f", 0.1015, 0.2754, 0.3088], ["S", "8f", 0.1048, 0.252, 0.0982], ["S", "8f", 0.2168, 0.0349, 0.7642], ["S", "8f", 0.2305, 0.0085, 0.0931]]}}, "values": {"volume_Å3_per_atom": 25.69, "density_g_per_cm3": 4.87, "formation_energy_eV_per_atom": -0.471, "band_gap_eV": 1.85, "least_direct_gap_eV": 1.85, "magnetic_order": "none"}, "measured": ["The calculation began from the structure of COD 4000519 (McGuire et al., Chemistry of Materials, 2005, doi:10.1021/cm050412c)."], "notes_on_the_results": {"notes": ["Relaxed Tl₂BiP₂S₇: space group C2/c, 48 atoms in the primitive cell, 25.69 Å³ per atom, 4.87 g/cm³", "Neighbours: Tl1 has 9 S at 3.24 to 3.59 Å [1 more S at 3.96 Å]. Tl2 has 11 S at 3.39 to 4.13 Å. Bi has 7 S at 2.82 to 3.04 Å [1 more S at 3.44 Å]. P1 has 3 S (1 at 2.00 and 2 at 2.05 Å) and 1 P at 2.21 Å. P2 has 4 S at 2.03 to 2.07 Å. S1 has 1 P at 2.00 Å and 3 Tl (1 at 3.34, 1 at 3.37 and 1 at 3.40 Å). S2 has 1 P at 2.05 Å, 1 Bi at 2.82 Å (P–S–Bi 87°) and 4 Tl (2 at 3.41 to 3.58 and 2 at 4.06 to 4.13 Å). S3, S4 and S7 have 1 P at 2.04 to 2.06 Å, 1 Bi at 2.82 to 2.91 Å (P–S–Bi 85 to 95°) and 3 Tl at 3.39 to 3.96 Å. S5 has 1 P at 2.03 Å, 1 Bi at 2.92 Å and 2 Tl at 3.24 and 3.69 Å. S6 has 1 P at 2.07 Å, 2 Bi at 2.88 and 3.04 Å and 1 Tl at 3.39 Å. The shortest Bi–P distance is 3.39 Å and Tl–P 3.79 Å.", "DFT ends in this structure from the starting structure. From a learned potential's guess it ends with 4 of the 48 atoms over 0.15 Å from their places here, by up to 0.27 Å for Tl, in a cell that is strained by up to 3%. That is 559 meV higher for all 48 atoms together.", "Formation energy: −0.471 eV per atom, from hcp Tl (space group P6_3/mmc), rhombohedral Bi (space group R-3m), black P (space group Cmce; measured enthalpies usually start from red P or else from white P, which lies higher) and orthorhombic S₈ (space group Fddd).", "D3's coefficients for Tl aren't steady in this crystal. As its lengths go from 85% to 102%, their change moves D3's energy by 98 meV per atom, by the program s-dftd3. In our tests of HSE06+D3, crystals in which it moved by over 8 meV per atom typically came out 2% larger in volume than in r²SCAN+rVV10, and others 3% smaller. So this cell and its energy may be false.", "Magnetism: no moments survive from a start with parallel spins.", "Band gap (revPBE+D3): 1.85 eV, direct, at the zone-boundary point k = (1, 0, 0). Spin–orbit coupling, which is left out, may narrow this gap. In our tests on 266 insulators with bismuth, pooled over methods from PBE and r²SCAN to hybrids and G₀W₀, it took 0.45 eV off the gap in the median, and up to 1.7. Here k is in the reciprocal axes of the conventional cell."], "on_the_method": {"caveats": ["D3's coefficients for Tl aren't steady in this crystal. As its lengths go from 85% to 102%, their change moves D3's energy by 98 meV per atom, by the program s-dftd3. In our tests of HSE06+D3, crystals in which it moved by over 8 meV per atom typically came out 2% larger in volume than in r²SCAN+rVV10, and others 3% smaller. So this cell and its energy may be false.", "D3's coefficients change steeply with this crystal's size, which may have given it a false cell, energy, modulus or magnetic order."]}}, "run_times": {"this_calculation": ["The learned potential PET-MAD, first guess at the structure, which DFT may not use (48 atoms): 35 s on 4 vCPUs (AMD EPYC).", "revPBE+D3 single point, 2 runs (48 atoms, 10 k-points, spin-polarised): 13 to 20 s each on 16 vCPUs (AMD EPYC).", "revPBE+D3 relaxation, 5 runs (48 atoms): from 17 s (9 k-points, 11 steps) to 48 s (10 k-points, 12 steps) on 16 vCPUs (AMD EPYC), summing to 2.7 min.", "revPBE+D3 single point with band energies, 2 runs (48 atoms, 10 k-points): 8 s (bands at 5 k-points) and 25 s (bands at 26 k-points) on 16 vCPUs (AMD EPYC).", "s-dftd3, D3 dispersion energies at several volumes (48 atoms): 2 s on 4 vCPUs (AMD EPYC).", "Together these used 63 vCPU-minutes."]}}